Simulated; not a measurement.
{"formula": "Zr3V3N", "space_group": "Fd-3m", "property": "magnetic moments under pressure", "method": {"name": "r²SCAN, from cells of slightly less and more volume with the shape and atoms relaxed, at 0 K", "program": "dft", "known_error": "In our tests of r²SCAN on three strongly magnetic metals, the net moment's fall with pressure was within 12% of the measured one in two of them, but three times too small in YFe₂, and in 29 crystals whose d ln m/d ln V was 1 or more, another meta-GGA found no magnetic order in half, and typically differed by a factor of two in the rest."}, "notes": ["The remaining notes are on the crystal's structure and ground state.", "r²SCAN can give a metal moments that are too large, or that the real one lacks, and can choose the wrong order.", "r²SCAN's large moments on V made several metals' volumes over 5% too large in our tests."], "caution": "Some of these results are doubtful; see the notes after them.", "values": {"log_moment_slope_with_log_volume": 6.11, "hydrostatic_bulk_modulus_GPa": 132}, "structure": {"origin_choice": 2, "cell": {"a": 12.18}, "sites": [["Zr", "48f", 0.4385, 0.125, 0.125], ["V", "16c", 0, 0, 0], ["V", "32e", 0.2019, 0.2019, 0.2019], ["N", "16d", 0.5, 0.5, 0.5]], "relaxed_in": "r²SCAN", "starting_structure": "a calculated one from the Alexandria database"}, "ground_state": {"method": "r²SCAN", "program": "dft", "energy_above_hull_meV_per_atom": 16, "magnetic_order": "ferrimagnetic", "kind_of_order_is_decided_in_this_method": false}, "notes_on_the_results": {"notes": ["With 2% less and more volume (steps of 0.02 in ln V), and the shape and atoms relaxed, in the same magnetic order, the pressure changes by +2.72 and −2.56 GPa, which is a bulk modulus of 132 GPa.", "The integral of the spin density's size, which is 0.59 μB per atom, changes by −12.94% when squeezed and by +11.50% when stretched, so d ln m/d ln V is 6.11. The net moment changes by −0.069 and +0.023 μB per formula unit.", "Its elastic constants didn't settle whether the structure is mechanically stable, and these results are for it with its symmetry kept.", "The remaining notes are on the crystal's structure and ground state.", "In its magnetic order, a distortion strains the crystal by up to 0.6% and shifts atoms by up to 0.01 Å, which is averaged out in the structure that is given."]}, "run_times": {"this_property": ["r²SCAN relaxation in a fixed cell, 7 runs (28 atoms, 6×6×6 k-mesh, spin-polarised): from 2.1 min (3 steps) to 4.3 min (4 steps) on 16 vCPUs (Intel Xeon), summing to 22 min."]}}